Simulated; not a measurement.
{"formula": "Ti6RhPd5", "space_group": "Immm", "property": "Bader charges", "method": {"name": "r²SCAN, with Bader's analysis of the density", "program": "our DFT code", "known_error": "In our tests on over 100 crystals, our DFT code's and VASP's mean charges of an element differed by 0.01 e in the median, and by about 0.3 e at most, in perchlorates, where our DFT code's match a calculation with all the electrons."}, "notes": ["Sites are numbered by element in the order of the structure's list, and are given only where an element's atoms differ by 0.05 e or more.", "A Bader charge is not an oxidation state: in a salt it's usually smaller, and in an alloy it also counts how the atoms share the space.", "Our own script averages the atoms' charges, and gives any maximum of the density on a bond between two like atoms of a non-metal or metalloid to those atoms.", "Electrons between the atoms, as in an electride, count as an atom's unless the density has a maximum there.", "The remaining notes are on the crystal's structure and ground state.", "r²SCAN can give a metal moments that are too large, or that the real one lacks, and can choose the wrong order."], "values": {"mean_charges_e": {"Ti": 1.29, "Rh": -1.44, "Pd": -1.25}, "charges_of_unlike_sites_e": {"Pd1": -1.17, "Pd2": -1.29, "Pd3": -1.26}, "mean_basin_volumes_Å3": {"Ti": 10.6, "Rh": 20.5, "Pd": 19.9}}, "structure": {"cell": {"a": 4.033, "b": 7.562, "c": 12.057}, "sites": [["Ti", "4g", 0, 0.2418, 0], ["Ti", "8l", 0, 0.2541, 0.3348], ["Rh", "2b", 0, 0.5, 0.5], ["Pd", "2c", 0.5, 0.5, 0], ["Pd", "4i", 0, 0, 0.1697], ["Pd", "4j", 0.5, 0, 0.3353]], "relaxed_in": "r²SCAN", "starting_structure": "a calculated one from the Alexandria database"}, "ground_state": {"method": "r²SCAN", "program": "our DFT code", "energy_above_hull_meV_per_atom": 27, "magnetic_order": "antiferromagnetic"}, "run_times": {"this_property": ["Our DFT code, r²SCAN single point with Bader charges (24 atoms, 270 k-points, spin-polarised): 56 s on 16 vCPUs (AMD EPYC)."]}}